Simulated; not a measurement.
{"formula": "Ra2InO3F", "space_group": "P4/nmm", "property": "refractive index and optical absorption", "method": {"name": "r²SCAN by independent particles, moved to HSE06's gap, without excitons, local fields, phonons or spin–orbit coupling", "program": "dft", "known_error": "In our tests on 54 crystals with direct gaps over 1.2 eV, it missed the refractive index measured below the gap by 3% on average, while Abbe numbers were about a quarter too high, and absorption near the edge was often only half the measured."}, "notes": ["The onsets share the error of HSE06's gap. In our tests on 31 oxides and halides of Zn, Cd, Ga, In, Ge, Sn or Sb, HSE06's gap was nearly always narrower than the measured one, by 0.55 eV on average.", "The remaining notes are on the crystal's structure and ground state.", "Nearly all the compounds of Ra from which the hull is built are copies of like elements' compounds, so a missing competing phase is likelier than usual.", "The gap of an oxide of Zn, Cd, In or tetravalent Sn in r²SCAN is often half the real one."], "caution": "Some of these results are doubtful; see the notes after them.", "structure": {"origin_choice": 2, "cell": {"a": 4.224, "c": 14.413}, "sites": [["Ra", "2c", 0.25, 0.25, 0.1024], ["Ra", "2c", 0.25, 0.25, 0.3804], ["In", "2c", 0.25, 0.25, 0.7674], ["O", "2c", 0.25, 0.25, 0.9141], ["O", "4f", 0.75, 0.25, 0.2571], ["F", "2c", 0.25, 0.25, 0.5782]], "relaxed_in": "r²SCAN", "starting_structure": "a guess, made by putting other elements into another crystal's structure, with its cell estimated from like compounds, by learned potentials and a fit to DFT's volumes"}, "values": {"refractive_index_at_long_wavelengths": 1.9, "electronic_permittivity": 3.61, "refractive_index_at_589_nm": 1.94, "refractive_index_at_589_nm_by_polarisation": {"across c": 1.94, "along c": 1.93}, "birefringence_at_long_wavelengths": 0.011, "birefringence_at_589_nm": 0.015, "abbe_number": 31, "onset_of_direct_absorption_at_1_per_μm_eV": 3.91, "onset_above_band_gap_eV": 0.72, "onset_of_direct_absorption_at_10_per_μm_eV": 4.52, "direct_absorption_at_589_nm_per_μm": 0, "efficiency_of_an_ideal_solar_cell_0.5_μm_thick_by_direct_absorption_percent": 0.1}, "ground_state": {"method": "r²SCAN", "program": "dft", "energy_above_hull_meV_per_atom": 0, "magnetic_order": "none"}, "notes_on_the_results": {"notes": ["Every transition is moved up by 0.89 eV, which makes the least direct gap 3.77 eV, as in HSE06. The band gap in HSE06 is 3.18 eV, and without phonons nothing is absorbed between the two.", "The transition across r²SCAN's least direct gap, at Γ, is forbidden or nearly so: its Kane energy 2|p|²/m is under 0.01 eV. The first transition at that point whose mean Kane energy is 1 eV or more lies 0.11 eV higher.", "Some polarisation reaches 1 per μm at 3.89 eV, and at 4.07 eV all of them do, a spread of 0.18 eV. By axis, it is first reached at 3.89 eV across c and 4.07 eV along c.", "Up to 11 eV, the mean ε₂, smoothed by 0.1 eV, has peaks of 3.6 at 7.5 eV, 3.4 at 8.7 eV and 3.4 at 9.9 eV.", "Sunlight (AM1.5G) offers 1.1 mA/cm² above the band gap of 3.18 eV, of which a film 500 nm thick on a mirror, with no reflection at its front, absorbs 0.0 by direct transitions. With only the radiative loss of a perfect absorber with that gap, a film's efficiency would be 0.1%. With so indirect a gap a real film also absorbs with a phonon's help, as silicon does, and could be far more efficient.", "Spin–orbit coupling, which is left out, narrows the least direct gap by 0.19 eV, and may move the onsets by as much."]}, "run_times": {"this_property": ["HSE06 single point with band energies (14 atoms, 36 k-points, bands at 3 k-points): 20 s on 32 vCPUs (Intel Xeon).", "r²SCAN single point with independent-particle optics, 2 runs (14 atoms, 64 k-points): 26 s (1 k-point for the optics, 45 empty bands) and 5.0 min (71 empty bands, k·p interpolation between the k-points) on 4 vCPUs (Intel Xeon).", "Together these used 32 vCPU-minutes."]}}